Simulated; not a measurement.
{"formula": "KTl2Co2F7", "space_group": "C2", "property": "magnetic ordering temperature, exchange couplings and magnons", "method": {"name": "r²SCAN+U (U = 2.3 eV on Co) fit to collinear orders' energies, with a classical Monte Carlo", "program": "The DFT code and UppASD 6.0.2", "known_error": "On oxides and fluorides with a U it was mostly too low, and came within a quarter of the measured ordering temperature for 7 of 9 in our first test but only 1 of 11 in a second, where it gave 0.1 to 2 times the measured one, and it was far too high for a ferromagnetic iodide."}, "notes": ["The couplings are from the energies of collinear orders, with the relaxed crystal held. 14 runs were made, in cells of up to 48 atoms. The k-meshes have 18 to 24 points.", "The Curie–Weiss temperature is much rougher than an ordering temperature, and can have the wrong sign where couplings compete.", "A coupling's neighbours are the number of such pairs that an atom of its first site has, on average.", "With the same couplings, quantum spins S would have mean-field and Curie–Weiss temperatures (S + 1)/S times as large as these classical ones.", "With a U the couplings and magnons may still be too strong. Classical spins order too low, which can hide that in the temperature.", "The values leave out spin–orbit coupling.", "The remaining notes are on the crystal's structure and ground state.", "The crystal's structure is within 0.1 Å of space group C2/m.", "In our tests on five chlorides and bromides, the gap in r²SCAN with a U was up to 1.5 eV too narrow. We have tested no fluoride, whose gap may be several eV too narrow.", "With spin–orbit coupling a gap in r²SCAN+U is usually too narrow, so it needn't be nearer the real one than the gap without.", "r²SCAN+U can choose the wrong magnetic order, or give one to a crystal that really has none.", "With a U, an order of the d orbitals can distort a crystal far more than it really does."], "caution": "Some of these results are doubtful; see the notes after them.", "structure": {"cell": {"a": 22.125, "b": 4.093, "c": 4.092, "beta": 97.4}, "sites": [["K", "2a", 0, 0, 0], ["Tl", "4c", 0.1865, 0.0084, 0.1602], ["Co", "4c", 0.0926, 0.5047, 0.5642], ["F", "2b", 0, 0.5072, 0.5], ["F", "4c", 0.091, 0.0037, 0.5572], ["F", "4c", 0.0908, 0.5021, 0.0609], ["F", "4c", 0.1845, 0.4977, 0.6082]], "relaxed_in": "r²SCAN+U (U = 2.3 eV on Co)", "starting_structure": "a calculated one from the Alexandria database"}, "values": {"neel_temperature_K": 80, "mean_field_temperature_K": 152, "curie_weiss_temperature_K": -157, "model_keeps_the_order": true, "magnon_bandwidth_meV": 26, "fastest_magnon_speed_km_per_s": 10, "mean_spins_with_what_they_induce_μB": {"Co": 3.0}, "chief_couplings": [{"pair": "Co–Co", "distance_Å": 4.07, "neighbours": 1, "spins": "opposed", "J_meV": -7.3}, {"pair": "Co–Co", "distance_Å": 4.09, "neighbours": 2, "spins": "opposed", "J_meV": -8.3}, {"pair": "Co–Co", "distance_Å": 4.09, "neighbours": 1, "spins": "opposed", "J_meV": -8.1}, {"pair": "Co–Co", "distance_Å": 4.09, "neighbours": 1, "spins": "opposed", "J_meV": -8.0}, {"pair": "Co–Co", "distance_Å": 5.77, "neighbours": 1, "spins": "parallel", "J_meV": -0.4}, {"pair": "Co–Co", "distance_Å": 5.77, "neighbours": 1, "spins": "parallel", "J_meV": -0.32}]}, "ground_state": {"method": "r²SCAN+U", "program": "dft", "energy_above_hull_meV_per_atom": 0, "magnetic_order": "antiferromagnetic"}, "notes_on_the_results": {"notes": ["They are fitted to E = −Σ J e·e over pairs of unit vectors, so a positive J favours parallel spins. There are 8 couplings, out to 7.3 Å, which take in those of longer bonds. Of the couplings, 1 is too small to tell from none, and taken as none. The fit has no separate term for 11 bonds within that reach, the shortest at 5.77 Å, so their couplings are either missing or taken in by others. The fit misses the energies by 0.19 meV per spin, where those energies span 40 meV per spin.", "All of one atom's couplings add up to: Co +39.2 meV. In such a sum each counts as positive where it favours this order. In the model, parallel spins lie 40 meV per spin above this order, with the structure held.", "In the model this order is stable against every small turn, so no spiral, canting or other order lies lower.", "In one direction its order has next to no stiffness, since its layers or chains are hardly coupled or since couplings cancel, and a lone layer or chain of such spins never quite orders. So the Monte Carlo's figure is only an estimate: the temperature at which the order spreads across the finite sample that was simulated, or across one of its layers. Whether and where the real crystal orders would depend on its anisotropy and on quantum fluctuations, which are left out.", "The magnons are from linear spin-wave theory without anisotropy. The long waves' speed in the slowest direction couldn't be settled.", "The remaining notes are on the crystal's structure and ground state.", "The crystal's relaxation began in space group I4/mmm with 12 atoms in the primitive cell, and didn't keep that symmetry."]}, "run_times": {"this_property": ["r²SCAN+U single point, 14 runs (spin-polarised): from 12 s (24 atoms, 24 k-points) to 92 s (48 atoms, 18 k-points) on 16 vCPUs, summing to 11 min.", "UppASD, classical Heisenberg Monte Carlo temperature scan with the model's ground state and spin waves (4 spins and 14 couplings per cell, supercells of some thousands of spins): 28 s on 16 vCPUs (Intel Xeon).", "Together these used 3.0 vCPU-hours."]}}